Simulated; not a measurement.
{"formula": "Rb3BO3", "space_group": "P2_1/c", "property": "refractive index and optical absorption", "method": {"name": "r²SCAN by independent particles, moved to HSE06's gap, without excitons, local fields, phonons or spin–orbit coupling", "program": "dft", "known_error": "In our tests on 54 crystals with direct gaps over 1.2 eV, it missed the refractive index measured below the gap by 3% on average, while Abbe numbers were about a quarter too high, and absorption near the edge was often only half the measured."}, "notes": ["The remaining notes are on the crystal's structure and ground state.", "The gap in r²SCAN is typically 20 to 30% too narrow, by our tests."], "values": {"refractive_index_at_long_wavelengths": 1.61, "electronic_permittivity": 2.59, "refractive_index_at_589_nm": 1.63, "refractive_index_at_589_nm_by_polarisation": {"nearly perpendicular to the ab plane": 1.61, "along b": 1.63, "at 3° from a": 1.64}, "birefringence_at_long_wavelengths": 0.029, "birefringence_at_589_nm": 0.032, "abbe_number": 48, "onset_of_direct_absorption_at_1_per_μm_eV": 5.21, "onset_above_band_gap_eV": 1.02, "onset_of_direct_absorption_at_10_per_μm_eV": 5.88, "direct_absorption_at_589_nm_per_μm": 0, "efficiency_of_an_ideal_solar_cell_0.5_μm_thick_by_direct_absorption_percent": 0.0}, "structure": {"cell": {"a": 6.726, "b": 9.437, "c": 10.744, "beta": 127.91}, "sites": [["Rb", "4e", 0.1517, 0.2202, 0.3013], ["Rb", "4e", 0.2708, 0.6046, 0.065], ["Rb", "4e", 0.2909, 0.0027, 0.0456], ["B", "4e", 0.4118, 0.681, 0.8379], ["O", "4e", 0.2478, 0.5656, 0.7788], ["O", "4e", 0.3687, 0.7038, 0.3993], ["O", "4e", 0.3807, 0.1819, 0.6624]], "relaxed_in": "r²SCAN", "starting_structure": "a guess, made by putting other elements into another crystal's structure, and relaxing or resizing it with learned potentials"}, "ground_state": {"method": "r²SCAN", "program": "dft", "energy_above_hull_meV_per_atom": 0, "magnetic_order": "none"}, "notes_on_the_results": {"notes": ["Every transition is moved up by 0.97 eV, which makes the least direct gap 4.19 eV, as in HSE06. That is also its band gap, to within 0.02 eV.", "The transition across r²SCAN's least direct gap, at Γ, is forbidden or nearly so: its Kane energy 2|p|²/m is under 0.01 eV. The first transition at that point whose mean Kane energy is 1 eV or more lies 2.92 eV higher.", "Direct absorption that is under 1 per μm, but can still matter in a thick piece, begins at the least direct gap of 4.19 eV.", "Some polarisation reaches 1 per μm at 5.14 eV, and at 5.36 eV all of them do, a spread of 0.22 eV. The first polarisation lies along a and the last perpendicular to the ab plane, 88° apart.", "Up to 11 eV, the mean ε₂, smoothed by 0.1 eV, has peaks of 0.81 at 6.3 eV, 1.7 at 7.2 eV and 2.1 at 8.6 eV.", "The onsets share the error of HSE06's gap. In our tests on crystals other than halides to which it gave 4 to 6 eV, HSE06 missed 14 measured band gaps by 0.4 eV on average, nearly always too narrow, and 28 edges of absorption by as much, either way."]}, "run_times": {"this_property": ["HSE06 single point with band energies (28 atoms, 12 k-points, bands at 6 k-points): 20 s on 16 vCPUs (Intel Xeon).", "r²SCAN single point with independent-particle optics (28 atoms, 36 k-points, 18-point k-mesh for the optics, 201 bands, k·p interpolation between the k-points): 48 s on 16 vCPUs (Intel Xeon).", "r²SCAN single point with independent-particle optics (28 atoms, 36 k-points, 1 k-point for the optics, 50 empty bands): 20 s on 16 vCPUs (Intel Xeon).", "Together these used 23 vCPU-minutes."]}}